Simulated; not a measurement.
{"formula": "Cr5S8", "space_group": "C2/m", "property": "plasma frequency and Fermi velocity", "method": {"name": "r²SCAN", "program": "The DFT code and BoltzTraP2 26.3.1", "known_error": "In our tests on 28 metals, its plasma frequencies missed the measured ones by 13% in the median and were mostly too high, most of all in the magnets Fe and FeSn, at 1.7 and 2.6 times the measured."}, "notes": ["BoltzTraP2 interpolated the bands from 632 irreducible k-points. The sums over the Fermi surface are at 300 K, without spin–orbit coupling. The plasma frequency is Drude's, unscreened. All electrons are taken to have one mean free path λ, which isn't calculated. Correlations that make electrons heavier are left out.", "These are the figures of the magnetic order that is given, and can change much with that order.", "The remaining notes are on the crystal's structure and ground state.", "Without a U, r²SCAN can turn an insulating sulfide or selenide with moments into a metal, as r²SCAN did GaV₄S₈ in our tests, though most such metals had no gap in HSE06 either.", "r²SCAN can give a metal moments that are too large, or that the real one lacks, and can choose the wrong order.", "r²SCAN's large moments on Cr made several metals' volumes over 5% too large in our tests."], "caution": "Some of these results are doubtful; see the notes after them.", "values": {"plasma_frequency_eV": 1.23, "rms_fermi_velocity_1e5_m_per_s": 2.33, "resistivity_times_mean_free_path_1e-16_ohm_m2": 79.6, "lowest_plasma_frequency_eV": 0.78, "highest_plasma_frequency_eV": 1.47, "resistivity_times_mean_free_path_along_best_axis_1e-16_ohm_m2": 58.7, "resistivity_times_mean_free_path_along_worst_axis_1e-16_ohm_m2": 171, "spin_polarisation_of_current_percent": 100}, "structure": {"cell": {"a": 10.974, "b": 6.869, "c": 8.033, "beta": 131.8}, "sites": [["Cr", "2a", 0, 0, 0], ["Cr", "4h", 0, 0.2724, 0.5], ["Cr", "4i", 0.2663, 0, 0.006], ["S", "4i", 0.0207, 0, 0.3224], ["S", "4i", 0.458, 0, 0.6721], ["S", "8j", 0.213, 0.239, 0.1702]], "relaxed_in": "r²SCAN", "starting_structure": "a calculated one from the Materials Project"}, "ground_state": {"method": "r²SCAN", "program": "dft", "energy_above_hull_meV_per_atom": 29, "magnetic_order": "ferrimagnetic", "kind_of_order_is_decided_in_this_method": false}, "notes_on_the_results": {"notes": ["The plasma frequency is 1.47 eV at 4° from c, 1.34 along b and 0.78 at 4° from the normal to the bc plane, with a root mean square of 1.23.", "The resistivity times λ is 58.7 × 10⁻¹⁶ Ω m² at 7° from c, 67.6 along b and 171 at 7° from the normal to the bc plane, with a harmonic mean of 79.6.", "The mean plasma frequency is 1.23 eV for the majority spin and 0.04 eV for the minority spin, which add in squares. In these sums the two spins have 0.19 and 0.00 states per eV and atom. With one relaxation time, the current's spin polarisation is 100%, in favour of the majority spin.", "In this method it has few carriers, whose number rests on a slight overlap of the bands, so these figures are only rough.", "The remaining notes are on the crystal's structure and ground state.", "Learned potentials relaxed some other structures of this formula and put them higher, and DFT didn't calculate them, so one may still be lower.", "The magnetic order is undecided, since the lowest states are too close to rank with confidence.", "Against the structure on which the magnetic orders were first compared, the lowest one's relaxation strains the crystal by up to 1.8% and shifts atoms by up to 0.06 Å."]}, "run_times": {"this_property": ["r²SCAN single point with band energies, 6 runs (13 atoms, 384 k-points, spin-polarised): from 35 s (bands at 100 k-points) to 94 s (bands at 320 k-points) on 16 vCPUs, summing to 6.8 min.", "BoltzTraP2, band interpolation and Boltzmann transport, 3 runs (13 atoms, 8 bands): from 3 s (100 irreducible k-points) to 4 s (632 irreducible k-points) on 4 vCPUs (AMD EPYC), summing to 10 s.", "Together these used 1.8 vCPU-hours."]}}